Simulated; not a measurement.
{"formula": "ZrO2", "space_group": "P2_1/c", "property": "a dopant's or impurity's charge states, levels and formation energy", "of": {"defect": "Sb on Zr's site"}, "series": ["Guests on Zr's site in ZrO2 (P2_1/c)", "Sb on Zr's site in different crystals"], "results": {"r²SCAN": {"method": {"name": "r²SCAN supercell at one k-point, searched from several starting structures in PBEsol, corrected for its size, and set against HSE06's band edges, with the energies of the states that are stable or nearly so from a larger supercell of 144 atoms", "program": "VASP 6.6.1 for the supercells and the alignment of the band edges, and our DFT code for the host's permittivities, gap in HSE06 and competing phases, with our own scripts for the search, the relaxations and the size correction", "known_error": "As it's run here, 16 levels of single donors were 0.12 eV from measured ones on average, or 39% of their mean depth. It gave no value for 4 more, which may be the harder ones. The tests of the method as it's run here weren't blind: the calculation, and our rules for which values count, were refined after results on those cases had been seen, though nothing was fitted to them. With earlier builds and no larger supercell, a blind test missed our pass mark on 20 donors, whose depths were 0.15 eV from measured ones on average (75% of the mean depth). Formation energies were checked only for 8 interstitial 3d metals in Si, and were 0.43 eV (16%) from measured ones on average, and mostly too low.", "formation_energies": "They are VASP's, all raised by 0.09 eV, which is our DFT code's difference from it on single points at a charge of +1, each with its own elements. That is because VASP's PAW files here are lighter."}, "values": {"host_band_gap_in_HSE06_eV": 5.21, "transition_levels": [{"charges": "+1/-1", "above_valence_band_eV": 3.17, "below_conduction_band_eV": 2.04}], "formation_energy_with_fermi_level_at_valence_band_top_eV": {"+1": -2.08, "0": 1.33, "-1": 4.26}, "formation_energy_with_fermi_level_in_mid_gap_eV": 0.52, "growth_for_these_energies": {"favours_the_defect": "most", "chemical_potentials_from_elements_at_0_K_eV": {"Sb": -0.57, "Zr": -7.32}, "in_equilibrium_with": ["solid SbO₂ from the Materials Project"]}, "capture_of_a_carrier": {"charge_before": -1, "captures": "hole", "zero_phonon_line_eV": 2.92, "relaxation_energy_eV": 0.94, "mean_phonon_energy_meV": 65, "huang_rhys_factor": 14.5, "classical_barrier_to_nonradiative_capture_eV": 1.06, "emission_peak_if_radiative_eV": 1.99, "emission_width_at_300_K_eV": 0.63}}, "bader_charges": {"method": "Bader's partition of r²SCAN's density in our DFT code, on VASP's structures and spins, in units of e. They are usually much smaller than formal charges.", "by_the_cell's_charge": {"+1": {"guest": 3.06, "atom_that_it_replaces": 2.69, "nearest_neighbours": [{"element": "O", "count": 7, "mean_charge": -1.32, "in_the_perfect_crystal": -1.35}]}, "−1": {"guest": 2.08, "atom_that_it_replaces": 2.69, "nearest_neighbours": [{"element": "O", "count": 6, "mean_charge": -1.34, "in_the_perfect_crystal": -1.34}]}}}, "second_code": {"method": "Our DFT code repeated the stable states in r²SCAN as single points on VASP's structures and spins, with its own PAW files and its own energies of the elements. It then searched each for a lower electronic state, with the spin free and the atoms held. The structures, the band edges, any change in a larger supercell and any hydrogen-like estimate are taken from the first calculation, so those aren't checked.", "levels_above_valence_band": {"(+1/−1)": {"VASP_eV": 3.17, "dft_eV": 3.17, "difference_as_percent_of_the_gap": 0.0}}, "formation_energy_from_the_elements_in_mid_gap": {"VASP_eV": 7.18, "dft_eV": 7.27, "difference_as_percent": 1.2}, "search_by_charge": {"+1": "It found no state more than 0.05 eV lower.", "−1": "It found no state more than 0.05 eV lower."}}, "g0w0": {"method": "Our DFT code ran G₀W₀ from r²SCAN, without spin–orbit coupling, on the host's own cell, with a k-mesh of 3×3×3, and on the defect's closed shells, with the supercell's 72 sites and one k-point. A closed shell's quasiparticle gives the level with the atoms held, and our own code corrects that for the cell's size, taking its charge as a point. VASP's energy of the relaxation that follows is added where an electron leaves, and subtracted where one arrives. A level that takes several electrons at once is the mean of its steps. These levels weren't converged in the cell's size or checked against measurements, and a d or f level can depend strongly on the functional from which G₀W₀ starts.", "host's_gap_eV": 5.5, "levels": {"(+1/−1)": {"r²SCAN's_level_as_percent_of_HSE06's_gap": 61, "G₀W₀'s_level_above_its_valence_band_eV": 3.19, "as_percent_of_its_gap": 58, "steps": [{"from_charge": 1, "to_charge": 0, "G₀W₀'s_level_with_the_atoms_held_eV": 4.63, "r²SCAN's_relaxation_energy_eV": 1.06, "change_in_a_larger_supercell_eV": -0.01}, {"from_charge": -1, "to_charge": 0, "G₀W₀'s_level_with_the_atoms_held_eV": 1.91, "r²SCAN's_relaxation_energy_eV": 0.94, "change_in_a_larger_supercell_eV": -0.02}]}}}}, "HSE06": {"method": {"name": "HSE06 supercell at one k-point, with the atoms relaxed from where r²SCAN left them after a search in PBEsol, and corrected for its size, with r²SCAN's changes of energy in a larger supercell of 144 atoms", "program": "Our DFT code, after the semilocal runs in VASP 6.6.1, with our own scripts for the search, the relaxations and the size correction", "known_error": "As it's run here, 19 levels of single donors were 0.10 eV from measured ones on average, or 32% of their mean depth. It gave no value for 1 more, which may be the harder ones. The tests of the method as it's run here weren't blind: the calculation, and our rules for which values count, were refined after results on those cases had been seen, though nothing was fitted to them. With an earlier build of VASP, no larger supercell and the atoms held, a blind test missed our pass mark on 20 donors, whose depths were 0.13 eV from measured ones on average (59% of the mean depth)."}, "values": {"host_band_gap_eV": 5.29, "transition_levels": [{"charges": "+1/-1", "above_valence_band_eV": 3.17, "below_conduction_band_eV": 2.12}]}}, "DD-RSH-CAM": {"method": {"name": "DD-RSH-CAM supercell at one k-point, with the atoms relaxed from where r²SCAN left them after a search in PBEsol, and corrected for its size, with r²SCAN's changes of energy in a larger supercell of 144 atoms", "program": "Our DFT code, after the semilocal runs in VASP 6.6.1, with our own scripts for the search, the relaxations and the size correction", "known_error": "As it's run here, 20 levels of single donors were 0.15 eV from measured ones on average, or 50% of their mean depth, and mostly too deep. The tests of the method as it's run here weren't blind: the calculation, and our rules for which values count, were refined after results on those cases had been seen, though nothing was fitted to them. With an earlier build of VASP, no larger supercell and the atoms held, a blind test missed our pass mark on 17 donors, whose depths were 0.19 eV from measured ones on average (79% of the mean depth)."}, "values": {"host_band_gap_eV": 6.33, "transition_levels": [{"charges": "+1/-1", "above_valence_band_eV": 3.88, "below_conduction_band_eV": 2.45}]}}}, "formation_energy_from_the_elements_in_mid_gap": {"about": "The guest comes from its element at 0 K, and any atom that it replaces returns to its own, so no compound limits their chemical potentials. The Fermi level is in the middle of HSE06's gap, and each method has its own lowest charge there. The elements have r²SCAN's structures and magnetic orders in each method, but for weak moments and moves worth under 0.05 eV, and any change that r²SCAN found in a larger supercell is added in each. Unless it's noted otherwise, the r²SCAN and rev-vdW-DF2 values are VASP's, shifted by our DFT code's difference from it on single points in r²SCAN. The HSE06 value comes from the same code and supercells as its levels, with no dispersion forces. The rev-vdW-DF2 value comes from single points in VASP on r²SCAN's structures and spins, at each charge within 0.5 eV of the lowest in r²SCAN. HSE06's and rev-vdW-DF2's formation energies haven't been checked against measurements. HSE06's value rests on elemental Zr, and a hybrid is poorly suited to a metal with partly filled d bands.", "r²SCAN": {"program": "VASP, shifted towards our DFT code", "charge": 1, "energy_eV": 7.27}, "HSE06": {"program": "our DFT code", "charge": 1, "energy_eV": 7.28, "by_charge_with_fermi_level_at_valence_band_top_eV": {"+1": 4.63, "−1": 10.97}}, "rev-vdW-DF2": {"program": "VASP, shifted towards our DFT code", "charge": 1, "energy_eV": 7.19}, "agreement": {"on_the_sign": "they agree", "spread_eV": 0.09, "spread_as_percent_of_the_mean_size": 1}}, "explaining_quantities": {"about": "These are for the first supercell, and the charges that came out stable, except those whose energy is only an estimate. Each functional relaxes from the last one's structure, and stops once it's predicted to gain under 8 meV more (16 in r²SCAN, after its first step), so distances may be a few hundredths of an Å off its own minimum, or still the last one's. One k-point can split bonds that should be equal, by as much as 6% for a soft centre in a narrow gap, and so a splitting of that size doesn't show a real distortion. A guest's move off its site may be false too. Orbitals are Kohn–Sham ones at the supercell's one k-point, which misses the band edges, and count from that functional's own valence-band top with no correction for the cell's charge, so they aren't transition levels. The nearest atoms needn't all be bonded.", "host_band_edges_on_r²SCAN's_structure_with_the_mean_potentials_aligned": {"r²SCAN": {"valence_band_top_eV": 0.0, "conduction_band_bottom_eV": 4.15}, "HSE06": {"valence_band_top_eV": -0.7, "conduction_band_bottom_eV": 4.51}}, "host_static_permittivity_in_r²SCAN_principal_values": [16.5, 21.0, 22.8], "r²SCAN": {"moments_and_shares": "within VASP's atomic spheres", "nearest_atoms_of_the_replaced_atom_Å": {"O": [2.06, 2.07, 2.15, 2.16, 2.17, 2.26, 2.26]}, "by_charge": {"+1": {"nearest_atoms_Å": {"O": [1.98, 1.99, 2.05, 2.05, 2.06, 2.13, 2.35]}, "guest_off_its_site_Å": 0.09, "largest_move_of_a_host_atom_Å": 0.14, "the_cell's_moment_μB": 0, "highest_filled_orbital": {"eV": -0.06, "percent_on_the_guest": 0}, "lowest_empty_orbital": {"eV": 3.44, "percent_on_the_guest": 30}}, "-1": {"nearest_atoms_Å": {"O": [2.05, 2.07, 2.12, 2.43, 2.43, 2.44, 2.56]}, "guest_off_its_site_Å": 0.15, "largest_move_of_a_host_atom_Å": 0.2, "the_cell's_moment_μB": 0, "highest_filled_orbital": {"eV": 1.72, "percent_on_the_guest": 32}, "lowest_empty_orbital": {"eV": 4.35, "percent_on_the_guest": 0}}}}, "HSE06": {"moments_and_shares": "Hirshfeld's and Voronoi's, in our DFT code", "nearest_atoms_of_the_replaced_atom_Å": {"O": [2.06, 2.06, 2.15, 2.15, 2.17, 2.26, 2.27]}, "by_charge": {"+1": {"nearest_atoms_Å": {"O": [1.96, 1.97, 2.0, 2.01, 2.02, 2.13, 2.66]}, "guest_off_its_site_Å": 0.17, "largest_move_of_a_host_atom_Å": 0.24, "the_cell's_moment_μB": 0, "highest_filled_orbital": {"eV": -0.07, "percent_on_the_guest": 0}, "lowest_empty_orbital": {"eV": 4.82, "percent_on_the_guest": 21}}, "-1": {"nearest_atoms_Å": {"O": [2.04, 2.05, 2.09, 2.46, 2.5, 2.52, 2.61]}, "guest_off_its_site_Å": 0.19, "largest_move_of_a_host_atom_Å": 0.25, "the_cell's_moment_μB": 0, "highest_filled_orbital": {"eV": 1.84, "percent_on_the_guest": 30}, "lowest_empty_orbital": {"eV": 5.48, "percent_on_the_guest": 0}}}}, "DD-RSH-CAM": {"moments_and_shares": "Hirshfeld's and Voronoi's, in our DFT code", "nearest_atoms_of_the_replaced_atom_Å": {"O": [2.05, 2.07, 2.14, 2.14, 2.16, 2.27, 2.29]}, "by_charge": {"+1": {"nearest_atoms_Å": {"O": [1.94, 1.96, 1.98, 1.99, 2.0, 2.12, 2.75]}, "guest_off_its_site_Å": 0.19, "largest_move_of_a_host_atom_Å": 0.3, "the_cell's_moment_μB": 0, "highest_filled_orbital": {"eV": -0.07, "percent_on_the_guest": 0}, "lowest_empty_orbital": {"eV": 6.03, "percent_on_the_guest": 18}}, "-1": {"nearest_atoms_Å": {"O": [2.01, 2.01, 2.03, 2.47, 2.57, 2.59, 2.64]}, "guest_off_its_site_Å": 0.23, "largest_move_of_a_host_atom_Å": 0.3, "the_cell's_moment_μB": 0, "highest_filled_orbital": {"eV": 2.08, "percent_on_the_guest": 34}, "lowest_empty_orbital": {"eV": 6.53, "percent_on_the_guest": 0}}}}}, "structure": {"host": {"relaxed_in": "r²SCAN", "relaxed_by": "our DFT code", "cell": {"a": 5.153, "b": 5.225, "c": 5.33, "beta": 99.41}, "sites": [["Zr", "4e", 0.2239, 0.0421, 0.2903], ["O", "4e", 0.0504, 0.7427, 0.5221], ["O", "4e", 0.4311, 0.167, 0.6554]], "starting_structure": "a measured one from the Crystallography Open Database"}, "defect_in_r²SCAN": {"supercell_vectors_Å": [[6.014, -5.225, -5.27], [6.014, 5.225, -5.27], [3.43, 0.0, 10.51]], "the_16_nearest_atoms_from_the_guest_by_charge_Å": {"+1": [["O", 1.68, -1.04, 0.2], ["O", 1.1, 1.47, -0.77], ["O", 0.73, 0.66, 1.8], ["O", -0.64, -1.35, -1.41], ["O", -1.52, 1.09, 0.84], ["O", -1.04, -1.48, 1.12], ["O", -1.17, 1.09, -1.72], ["Zr", 2.5, -0.41, 2.15], ["Zr", -0.44, 2.23, 2.56], ["Zr", -2.26, -2.58, -0.49], ["Zr", -2.71, -0.43, 2.15], ["Zr", 0.38, 2.2, -2.72], ["Zr", -2.27, 2.65, -0.52], ["O", -3.44, -1.08, 0.25], ["Zr", -1.83, -0.38, -3.13], ["O", 1.29, -1.93, 2.84]], "-1": [["O", 1.74, -1.05, 0.24], ["O", 1.05, 1.6, -0.78], ["O", 0.65, 0.68, 1.9], ["O", -1.82, 1.22, 1.05], ["O", -0.88, -1.6, -1.61], ["O", -1.32, -1.65, 1.22], ["O", -1.37, 1.15, -1.83], ["Zr", 2.4, -0.44, 2.17], ["Zr", -0.59, 2.18, 2.58], ["Zr", 0.28, 2.18, -2.7], ["Zr", -2.35, 2.59, -0.48], ["Zr", -2.37, -2.6, -0.49], ["Zr", -2.81, -0.43, 2.14], ["O", 1.17, -1.95, 2.84], ["Zr", -1.93, -0.43, -3.11], ["O", 2.03, -1.97, -2.41]]}}}, "notes": {"on all the methods": ["Charges from +1 to −1 were calculated, in a supercell of 72 atoms whose images lie 9.6 Å apart. There, at one mean-value k-point, away from Γ, VASP relaxed 36 defect structures with PBEsol, and then, with r²SCAN, the best at each charge that the defect held. A relaxation stops, often at its first step in the second functional, once it is predicted to gain under 4 meV more in the first or 8 meV in the second (16 after its first step), and that gain is counted. One that runs out of steps may have up to 50 meV left. The size correction (after Kumagai and Oba) uses a static permittivity of 17 to 23 by axis. Of the structures in PBEsol, 12 began from random distortions, at charges of +1, 0 and −1. Where PBEsol left other forms near the best there, the lowest few were relaxed in r²SCAN too. Last, two in PBEsol began from the best structure of a nearby charge. That stage found no clearly lower state that is counted.", "Only the nearest neighbours are listed, so longer bonds may be left out.", "Every value leaves out spin–orbit coupling, which in r²SCAN hardly changes the host's gap.", "The host was relaxed with its symmetry kept. On a coarser k-mesh that both codes took, VASP's gap with the supercell's PAW files differs from our DFT code's in HSE06 by +0.003 eV (+0.1%), and in DD-RSH-CAM by +0.014 eV (+0.2%).", "DD-RSH-CAM's share of exact exchange comes from the electronic permittivity in r²SCAN, and wasn't made self-consistent. Fitted to the screening in the random-phase approximation on r²SCAN's bands, its inverse range is 1.47 Å⁻¹.", "The search can still miss a lower structure. In 91 settled defects of a random sample, twelve further random starting structures at each charge that they held lowered the least energy at some Fermi level by over 0.1 eV in 11, in r²SCAN's first supercell. The median of those falls was 0.4 eV (17% of the gap), and the largest 1.9 eV. Counting unstable charges too, 27 of 424 states fell by over 0.1 eV. This record's values include no such further random structures.", "To scale any error here, 0.1 eV is 1.9% of this crystal's gap in HSE06. The tests and other runs of ours that the methods' notes cite mostly used earlier builds of the programs."], "on r²SCAN": ["Aligned by the mean electrostatic potential, HSE06's valence-band top lies 0.70 eV below r²SCAN's, and its conduction-band bottom 0.36 eV above r²SCAN's, whose gap is 4.15 eV with the supercell's settings. Unless it is said below, a deep level stays put while those edges move, so its depth changes by that edge's shift.", "With r²SCAN, VASP also relaxed the states that are stable or nearly so in a larger supercell, of 144 atoms whose images lie 12.5 Å apart, and corrected them likewise. That changed their energies by 0.00 eV at +1, −0.01 eV at 0 and −0.03 eV at −1. The results include those changes, while the structures and the relaxation that follows a capture are the first cell's. Any other charge takes the change of the nearest one that was repeated. Counting from the valence-band top, the first cell alone gave (+1/−1) at 3.19 eV.", "The level (+1/−1) takes more than one electron at once (negative U), and there the charge 0 lies 0.25 eV higher.", "At a charge of +1, it has 7 O at 1.98 to 2.35 Å, where Zr had 7 O at 2.05 to 2.27 Å. At a charge of −1, it has 6 O at 2.05 to 2.44 Å, where Zr had 7 O at 2.05 to 2.27 Å (of which 1 O is now 2.56 Å away).", "At a charge of −1 the defect can capture a hole from the valence-band top, which frees 2.92 eV. The atoms then move, by 1.7 amu^½ Å in mass-weighted distance, and give 0.94 eV to phonons, so the emission peaks at 1.99 eV. Of that relaxation, 0.30 eV is the correction for the cell's size, mostly for the ions' polarisation beyond it. The motion and its forces are only those within the cell. By the forces that set off that motion, the phonons' mean energy is 65 meV, and so the Huang–Rhys factor is 14. That makes the band 0.58 eV wide at half its height in the cold, and 0.63 eV at 300 K. The two states' parabolas cross 1.1 eV up, which is the classical barrier to capture without light. Any error in HSE06's gap passes into these energies. This capture is at the level (0/−1), 2.92 eV above the valence-band top and 2.28 eV below the conduction-band bottom. That isn't among the levels above, since the state at a charge of 0 misses being stable by 0.25 eV where it comes nearest. In that state, with one unpaired electron and 34% of the atoms' spin on one Sb, it has 6 O at 2.02 to 2.26 Å, where Zr had 7 O at 2.05 to 2.27 Å (of which 1 O is now 2.48 Å away). Stiff modes rule the phonons' mean energy, so the Huang–Rhys factor is a lower bound. The hole is taken from its band's edge, though by this method it first traps itself in this crystal, by 0.38 eV, which would lower the zero-phonon line by as much. In our tests of an earlier version of this method in GaN, emission peaks were 0.15 to 0.9 eV too low, or 4 to 26% of its gap.", "O₂ is taken as no richer than at 1000 K and 1 bar, and all else is at 0 K. With the Fermi level less than 2.08 eV above the valence-band top, or less than 0.95 eV below the conduction-band bottom, its energy is below zero, so it would form until it had pushed the Fermi level back.", "HSE06 often makes so wide a gap too narrow, by a few tenths of an eV or, in the widest, by over 2 eV, so levels may lie further from one edge or both than is given, and one just inside the true gap may be missed. The edges' error also passes into the formation energies of charged states, and of those with a shallow or localised carrier.", "The chemical potentials rest on energies at 0 K in r²SCAN, by our DFT code, of the elements, the host and any competing phases, each relaxed within its symmetry and searched for lower magnetic states in small cells. Those phases were picked from lists of known and predicted crystals by earlier calculations and learned potentials' estimates, so one may have been missed. Unmeasured cells that seem to be only the host with a little of the guest weren't counted.", "The formation energy depends only on the difference between the two chemical potentials, and other pairs may give the same."], "on HSE06": ["Our DFT code then relaxed the perfect cell and three of the defect's structures in HSE06, on the same lattice. The perfect cell's atoms moved by up to 0.01 Å, which gained 0.04 eV, and the defect's structures were given the same moves beforehand. The valence-band top and the gap of 5.29 eV are HSE06's by our DFT code for the crystal's own cell, whose atoms were relaxed likewise, but on a k-mesh and with its symmetry kept. That widened the gap by 0.08 eV.", "At each structure's end our DFT code searched for a lower electronic state, with the net spin free. The atoms were held in that search, so it can miss a state that is lower only once they have moved. For the states that count it found none more than 0.03 eV lower.", "With r²SCAN, VASP also relaxed the states that are stable or nearly so in a larger supercell, of 144 atoms whose images lie 12.5 Å apart, and corrected them likewise. That changed their energies by 0.00 eV at +1, −0.01 eV at 0 and −0.03 eV at −1. HSE06 wasn't run in that cell, and its energies at those charges are given the same changes. Any other charge takes the change of the nearest one that was repeated.", "As the Fermi level rises through the gap, the defect's charge goes from +1 to −1. (+1/−1) lies 3.17 eV above the valence-band top and 2.12 eV below the conduction-band bottom. It takes more than one electron at once (negative U), and there the charge 0 lies 0.37 eV higher.", "Counting from the valence-band top, the study from r²SCAN's energies, in HSE06's gap of 5.21 eV on r²SCAN's structure, has (+1/−1) at 3.17 eV.", "At a charge of +1, it has 6 O at 1.96 to 2.13 Å, where Zr had 7 O at 2.05 to 2.27 Å (of which 1 O is now 2.66 Å away). At a charge of −1, it has 4 O at 2.04 to 2.46 Å, where Zr had 7 O at 2.05 to 2.27 Å (of which 3 O are now 2.50 to 2.61 Å away).", "The defect's own relaxation in HSE06 gained 0.10 eV at +1, 0.02 eV at 0 and 0.04 eV at −1.", "The following capture's numbers are only for information, and aren't settled, since one of its two states isn't counted as stable. At a charge of −1 the defect can capture a hole from the valence-band top, which frees 2.80 eV. The atoms then move, by 2.1 amu^½ Å in mass-weighted distance, and give 1.10 eV to phonons, so the emission peaks at 1.70 eV. Of that relaxation, 0.31 eV is the correction for the cell's size, mostly for the ions' polarisation beyond it. The motion and its forces are only those within the cell. By the forces that set off that motion, the phonons' mean energy is 65 meV, and so the Huang–Rhys factor is 17. That makes the band 0.63 eV wide at half its height in the cold, and 0.68 eV at 300 K. The two states' parabolas cross 0.66 eV up, which is the classical barrier to capture without light. Any error in HSE06's gap passes into these energies. This capture is at the level (0/−1), 2.80 eV above the valence-band top and 2.49 eV below the conduction-band bottom. That isn't among the levels above, since the state at a charge of 0 misses being stable by 0.37 eV where it comes nearest. In that state, with one unpaired electron and 32% of the atoms' spin on one Sb, it has 6 O at 2.01 to 2.27 Å, where Zr had 7 O at 2.05 to 2.27 Å (of which 1 O is now 2.51 Å away).", "HSE06 often makes so wide a gap too narrow, by a few tenths of an eV or, in the widest, by over 2 eV, so levels may lie further from one edge or both than is given, and one just inside the true gap may be missed."], "on DD-RSH-CAM": ["Our DFT code then relaxed the perfect cell and three of the defect's structures in DD-RSH-CAM, on the same lattice. The perfect cell's atoms moved by up to 0.06 Å, which gained 0.17 eV, and the defect's structures were given the same moves beforehand. The valence-band top and the gap of 6.33 eV are DD-RSH-CAM's by our DFT code for the crystal's own cell, whose atoms were relaxed likewise, but on a k-mesh and with its symmetry kept. That widened the gap by 0.17 eV. DD-RSH-CAM's share of exact exchange falls from 100% at short range to 21% at long range, which is the inverse of the crystal's electronic permittivity, and is half way between at 0.3 Å. Where a band edge is made of d levels whose shell isn't full, DD-RSH-CAM's gap can be far too wide: by 1 to 3 eV in the monoxides from MnO to NiO (Liu et al., 2020, J. Phys.: Condens. Matter 32, 015502). In our tests it is 0.7 eV too wide in TiO₂, whose shell is empty, and in LiCoO₂, whose cobalt has no moment, it is 6.5 eV where HSE06 gives 4.2.", "At each structure's end our DFT code searched for a lower electronic state, with the net spin free. The atoms were held in that search, so it can miss a state that is lower only once they have moved. For the states that count it found none more than 0.03 eV lower.", "With r²SCAN, VASP also relaxed the states that are stable or nearly so in a larger supercell, of 144 atoms whose images lie 12.5 Å apart, and corrected them likewise. That changed their energies by 0.00 eV at +1, −0.01 eV at 0 and −0.03 eV at −1. DD-RSH-CAM wasn't run in that cell, and its energies at those charges are given the same changes. Any other charge takes the change of the nearest one that was repeated.", "As the Fermi level rises through the gap, the defect's charge goes from +1 to −1. (+1/−1) lies 3.88 eV above the valence-band top and 2.45 eV below the conduction-band bottom. It takes more than one electron at once (negative U), and there the charge 0 lies 0.46 eV higher.", "Counting from the valence-band top, the study from r²SCAN's energies, in HSE06's gap of 5.2 eV, has (+1/−1) at 3.17 eV. That puts (+1/−1) 2.04 eV below HSE06's conduction-band bottom.", "At a charge of +1, it has 6 O at 1.94 to 2.12 Å, where Zr had 7 O at 2.05 to 2.30 Å (of which 1 O is now 2.75 Å away). At a charge of −1, it has 3 O at 2.02 Å, where Zr had 7 O at 2.05 to 2.30 Å (of which 4 O are now 2.47 to 2.64 Å away).", "The defect's own relaxation in DD-RSH-CAM gained 0.17 eV at +1, 0.03 eV at 0 and 0.09 eV at −1.", "The following capture's numbers are only for information, and aren't settled, since one of its two states isn't counted as stable. At a charge of −1 the defect can capture a hole from the valence-band top, which frees 3.42 eV. The atoms then move, by 2.3 amu^½ Å in mass-weighted distance, and give 1.16 eV to phonons, so the emission peaks at 2.26 eV. Of that relaxation, 0.32 eV is the correction for the cell's size, mostly for the ions' polarisation beyond it. The motion and its forces are only those within the cell. By the forces that set off that motion, the phonons' mean energy is 63 meV, and so the Huang–Rhys factor is 19. That makes the band 0.64 eV wide at half its height in the cold, and 0.69 eV at 300 K. The two states' parabolas cross 1.1 eV up, which is the classical barrier to capture without light. Any error in DD-RSH-CAM's gap passes into these energies. This capture is at the level (0/−1), 3.42 eV above the valence-band top and 2.91 eV below the conduction-band bottom. That isn't among the levels above, since the state at a charge of 0 misses being stable by 0.46 eV where it comes nearest. In that state, with one unpaired electron and 47% of the atoms' spin on one Sb and one O, it has 6 O at 1.99 to 2.32 Å, where Zr had 7 O at 2.05 to 2.30 Å (of which 1 O is now 2.59 Å away)."]}, "run_times": ["HSE06 single point, with a search for lower states, in our DFT code (72 atoms): 295 s on 8 vCPUs (AMD EPYC).", "HSE06 relaxation, with a search for lower states, in our DFT code (72 atoms): 188 s on 8 vCPUs (AMD EPYC).", "HSE06 band edges of the host in our DFT code (12 atoms): 12 s on 16 vCPUs (AMD EPYC).", "HSE06 relaxation of the host's own cell in our DFT code (12 atoms): 41 s on 8 vCPUs (AMD EPYC).", "HSE06 band edges of the host in our DFT code (12 atoms): 31 s on 8 vCPUs (Intel Xeon).", "HSE06 relaxation, with a search for lower states, in our DFT code, 3 runs (72 atoms): 18 to 20 s each on one H200.", "DD-RSH-CAM single point, with a search for lower states, in our DFT code (72 atoms): 439 s on 8 vCPUs (AMD EPYC).", "DD-RSH-CAM relaxation, with a search for lower states, in our DFT code (72 atoms): 479 s on 8 vCPUs (AMD EPYC).", "DD-RSH-CAM band edges of the host in our DFT code (12 atoms): 20 s on 16 vCPUs (AMD EPYC).", "DD-RSH-CAM relaxation of the host's own cell in our DFT code (12 atoms): 230 s on 8 vCPUs (Intel Xeon).", "DD-RSH-CAM band edges of the host in our DFT code (12 atoms): 51 s on 8 vCPUs (AMD EPYC).", "DD-RSH-CAM relaxation, with a search for lower states, in our DFT code, 3 runs (72 atoms): 39 to 43 s each on one H200.", "HSE06 single point, with a search for lower states, in our DFT code (72 atoms): 14 s on one H200.", "DD-RSH-CAM single point, with a search for lower states, in our DFT code (72 atoms): 29 s on one H200.", "HSE06 single point of a reference in our DFT code, 2 runs (2 atoms): 36 to 41 s each on 8 vCPUs (AMD EPYC).", "r²SCAN single point, with a search for lower states, in our DFT code, 3 runs (72 atoms): 36 to 37 s each on 8 vCPUs (AMD EPYC).", "r²SCAN single point of a reference in our DFT code, 2 runs (2 atoms): 5 to 8 s each on 8 vCPUs (AMD EPYC).", "G₀W₀ of the host in our DFT code (12 atoms): 22 s on 16 vCPUs (AMD EPYC).", "G₀W₀ of a doped supercell in our DFT code, 2 runs (72 atoms): 73 to 213 s each on 16 vCPUs (AMD EPYC)."]}